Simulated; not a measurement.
{"formula": "W2RuIr5", "space_group": "Amm2", "property": "orbital make-up of the electronic states", "method": {"name": "r²SCAN, with Löwdin's projections of the states", "program": "our DFT code", "known_error": "In our tests on 61 crystals, our DFT code and VASP agreed within 0.05 eV on a centre and 1 point on a share nine times in ten, but another choice of orbitals often changes a share by 10 to 60% of itself, and typically moves a centre by 0.1 eV, or by 0.3 for an early metal's d and 0.7 for a metal's p."}, "notes": ["Our DFT code projects the states on free atoms' orbitals, made orthogonal by Löwdin's method, and our own script averages over energy, so counts and shares are approximate.", "A shell's centre is the mean energy of the middle 80% of its filled states, over all its element's atoms, and its marks are the means around their 10% and 90% points. Its count includes its share of the bonds, so a formally empty shell has one too.", "Energies are from the Fermi level, and states are counted down to −12 eV, or −17 for W 5d. A shell may have gaps between its marks, so its centre is a mean and needn't be a level. Weight in a distant band can pull a mark far out, and the centre too.", "Densities of states are of both spins, and are converged to about 5%, except beside narrow peaks and in dips. Those at the Fermi level are averaged over about 0.1 eV, so beside a steep edge they take in its tail.", "The rest of the states lies in shells that aren't named, such as most elements' outer s, or in no orbital, as between the atoms. Most metals' empty p shells aren't projected on, so their neighbours' counts and shares take in part of that weight.", "These states are calculated without spin–orbit coupling, which would split Ir 5d and W 5d."], "structure": {"cell": {"a": 4.384, "b": 5.488, "c": 9.545}, "sites": [["W", "2a", 0, 0, 0], ["W", "2b", 0.5, 0, 0.3353], ["Ru", "2a", 0, 0, 0.5006], ["Ir", "2b", 0.5, 0, 0.8332], ["Ir", "4d", 0, 0.2497, 0.7501], ["Ir", "4e", 0.5, 0.2486, 0.5832]], "relaxed_in": "r²SCAN", "starting_structure": "a calculated one from the Open Quantum Materials Database"}, "values": {"filled_shells": {"W 5d": {"electrons_per_atom": 4.8, "centre_eV": -3.89, "lower_mark_eV": -7.0, "upper_mark_eV": -1.3}, "Ru 4d": {"electrons_per_atom": 7.2, "centre_eV": -3.3, "lower_mark_eV": -6.4, "upper_mark_eV": -1.0}, "Ir 5d": {"electrons_per_atom": 7.8, "centre_eV": -4.13, "lower_mark_eV": -6.8, "upper_mark_eV": -1.4}}, "states_at_the_fermi_level_per_eV_per_atom": 0.46, "mean_states_per_eV_per_atom_in_ranges_from_the_fermi_level": {"−1.5 to 0 eV": 0.63, "−0.3 to 0 eV": 0.41, "0 to 0.3 eV": 0.49, "0 to 1.5 eV": 0.83}, "shares_at_the_fermi_level_percent": {"Ir 5d": 57, "W 5d": 21, "Ru 4d": 14, "the rest": 8}, "states_at_the_fermi_level_per_eV_per_atom_of_its_element": {"W 5d": 0.39, "Ru 4d": 0.5, "Ir 5d": 0.42}}, "ground_state": {"method": "r²SCAN", "program": "our DFT code", "energy_above_hull_meV_per_atom": 0, "magnetic_order": "none"}, "notes_on_the_results": {"notes": ["Within 1.5 eV of the Fermi level the density of states, per eV and atom and averaged over about 0.1 eV, is highest (1.35) at +0.90 eV. Within 1.5 eV of the Fermi level it is lowest (0.36) at −0.50 eV."]}, "run_times": {"this_property": ["Our DFT code, r²SCAN single point with density of states (8 atoms, 8×8×8 k-mesh, 2,940-point k-mesh for the density of states): 47 s on 16 vCPUs (AMD EPYC)."]}}